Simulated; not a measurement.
{"formula": "CdO", "space_group": "P6_3mc", "property": "dielectric response", "method": {"name": "r²SCAN perturbation theory, at 0 K", "program": "dft", "known_error": "In our tests against measurements, in r²SCAN, electronic permittivities were typically 5% off (81 crystals)."}, "notes": ["The remaining notes are on the crystal's structure and ground state.", "The gap of an oxide of Zn, Cd, In or tetravalent Sn in r²SCAN is often half the real one."], "caution": "Some of these results are doubtful; see the notes after them.", "values": {"static_permittivity": null, "electronic_permittivity": null, "ionic_permittivity": null, "refractive_index": null, "principal_refractive_indices": null, "birefringence": null, "reflectance_below_the_gap": null, "electronic_polarisability_Å3_per_formula_unit": null, "static_permittivity_tensor": null, "electronic_permittivity_tensor": null, "born_charges_e": null, "infrared_active_frequencies_cm-1": null, "permittivity_that_each_adds": null, "other_optical_frequencies_cm-1": null, "highest_polar_longitudinal_frequency_cm-1": null}, "structure": {"cell": {"a": 3.608, "c": 11.568}, "sites": [["Cd", "2a", 0, 0, 0], ["Cd", "2b", "1/3", "2/3", 0.2503], ["O", "2a", 0, 0, 0.1909], ["O", "2b", "1/3", "2/3", 0.4404]], "relaxed_in": "r²SCAN", "starting_structure": "a calculated one from the Alexandria database"}, "ground_state": {"method": "r²SCAN", "program": "dft", "energy_above_hull_meV_per_atom": 87, "magnetic_order": "none"}, "notes_on_the_results": {"notes": ["The k-mesh may be coarse for the vibrations. It wasn't refined further, since a small error in their forces would change the static permittivity by under 4%.", "The numbers that follow are only as calculated, and are too unsure to count as results. In r²SCAN the least direct gap is only 0.10 eV, under our limit of 0.3 eV, below which the response to a field may not be converged.", "Electronic permittivity ε∞, with the ions held: 9.78 in the plane of a and b and 8.47 along c, with a mean of 9.35. Well below the gap and above the vibrations, the mean gives a refractive index of 3.057, and the birefringence is 0.217, with the lower index for a field along c. The least direct gap is only 0.10 eV in r²SCAN, whose gaps are usually too narrow, so the electronic permittivity and the figures that grow with it may be too large. In our tests r²SCAN's ε∞ was 7% above measurement in GaAs, but 29% in Cu₂O, whose band edge has d states.", "Born charges in e, as means over directions: Cd1 +2.39, Cd2 +2.38, O1 −2.39, O2 −2.38. For a shift and a field along c they are +2.38, +2.32, −2.39 and −2.31.", "Static permittivity, with the ions free and the cell held: 15.0 in the plane of a and b and 14.0 along c, with a mean of 14.7. Of the 5.34 that the ions add to the mean permittivity, 3.48 comes from the vibration at 345 cm⁻¹ (kinetic energy 88% O and 12% Cd) and 1.85 from that at 328 cm⁻¹ (88% O and 12% Cd). The polar vibrations' mean frequency, weighted by what each adds and taken over inverse squares, is 339 cm⁻¹.", "Optical vibrations at Γ, without the longitudinal shift, in cm⁻¹: 36 (×2), 39 (×2), 50* (×2), 121, 123, 173*, 328*, 345* (×2), 360 (×2), 363 (×2), 375* (×2), 457, 461*, 465. Those marked * are infrared-active. The lowest optical vibration's kinetic energy is 89% Cd and 11% O, and the highest one's 93% O. With the field that a long polar wave brings, the polar vibrations reach 461 cm⁻¹ at most, so the highest frequency is still the 465 of one that isn't polar.", "The remaining notes are on the crystal's structure and ground state.", "The crystal lies 87 meV per atom above another structure of this formula, a measured one (COD 9006671) in space group Fm-3m."]}, "run_times": {"this_property": ["r²SCAN DFPT Γ-point phonons, permittivity and Born charges with their ground state (8 atoms, 400 k-points, 2,904-point k-mesh for the density and further k-points of its own for the field's response): 67 s on 16 vCPUs (AMD EPYC)."]}}